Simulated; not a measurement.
{"film": "amorphous InGaZnO₄ (cooled at 3 K/ps)", "defect": "one or two trapped holes", "series": "Trapped holes in amorphous InGaZnO₄ (cooled at 3 K/ps), from site to site", "method": "Plane-wave PAW DFT in our DFT code, at the one k-point (¼, ¼, ¼) and at the film's own fixed lattice. r²SCAN found the structures, with the middle of a smooth cutoff at 330 eV in the searches and then at 540 eV. HSE06, DD-PBE0 and HISS are single points at those structures, at 510 eV. DD-PBE0 has 1/ε∞ = 0.275 of exact exchange, by the film's calculated ε∞, and HISS is a double range-separated hybrid. An even number of electrons was relaxed without spin, and then tested for a lower magnetic state in r²SCAN, but not in the hybrids. \"HSE06, relaxed\" is no single point, but has each structure converged again in HSE06. At each charge DFT relaxed starting structures about the site. Where a first round of those gave a form of the wanted sort, with an even number of electrons, a learned potential proposed more. The lowest form of that sort was taken, which needn't be the lowest in the cell. Where hops were searched, it then settled, step by step, into any lower minimum that it reaches with its charge kept, either over less than 0.2 eV or, if that minimum is no hop away, by a way no higher than its lowest hop. The film wasn't annealed about it. No atom comes or goes, and charge 0 is the perfect film. At +2 two O are bonded, as a peroxide. The first starts lay within about 3.5 Å of the chosen O, and were followed wherever they relaxed to. At +1 one hole is trapped, within 4.2 Å of the chosen O, and may lie on other atoms. A single hole counts as trapped if two atoms have at least 0.45 of its spin in r²SCAN, by Hirshfeld's moments. r²SCAN tends to spread a hole, and to distort the film too little about it. It may find none where a hybrid would, and the hybrids' single points may bind one too weakly. That, or a missed form, would make the correlation energy U too low. So a hole was also relaxed in HSE06 directly, with the metals pushed back from one O near the defect, and the spin set there. It began from r²SCAN's lowest minimum, or from the form with no hole, and r²SCAN's starts may include its result. In \"HSE06, relaxed\", levels and comparisons between sites take the lower of the two forms, unless that hole went over 4.2 Å away. Where it's over 0.1 eV the lower, those comparisons leave out the other methods' values that involve this charge, as a film's means always do. They leave out those values in every method where HSE06's hole didn't stay at the defect, and r²SCAN's lies over 0.2 eV above one that spread or went elsewhere. A formation energy has the Fermi level at the same method's conduction edge and has Kumagai and Oba's correction for a charge's images. A level (q/q′) is the Fermi level at which those charges' lowest forms tie. Unless they say otherwise, levels are counted from the same method's conduction edge in the perfect cell, with its atoms at rest, so a positive one is in the band. The valence edge is that cell's highest filled level, and a level under it means that the holes would rather be in the band. Two charges' forms may lie at different places, and what is calculated from both then includes the energy of that move. The edges are from a 2×2×2 mesh through Γ. Electrons that spread over more than a quarter of the atoms are the band's, and give no value. Atoms' charges and spins, lengths and harmonic wavenumbers are r²SCAN's, the last with all but the defect's own atoms held. A free energy adds the ideal gases, those atoms' modes and an O₂'s spin states, less the chosen O's three modes for each O of the film that those atoms include or replace, and no other change in the film's vibrations or edges. To see whether the glass itself had relaxed, each of r²SCAN's forms was undone and relaxed, which can miss a gain. A form one hop away wasn't, and may include one. It's the end of a hop that was recorded, and others may end lower. In, Ga and Zn count as bonded to O, F or N within 2.65, 2.35 and 2.5 Å, and to Cl within 0.35 more. Two anions are bonded within 2.1 Å, or 2.3 with Cl. A metal's count of O leaves out an added O₂. Its bond to O is broken or made if it passes that length by 0.15 Å on both sides. Coordinates are in Å from the middle of the defect's anions, or from the O that has most of a lone hole, as are a form's distances to the chosen site and to other forms. The film's change leaves out any atom that is added or taken out, with its bonds.", "film's_making": "The film is modelled by 8 cubic, periodic and stoichiometric cells of 168 atoms, with no surface and no hydrogen of their own. A learned potential cooled each from a melt, at 3 K/ps from 1,900 to 700 K, at no pressure. r²SCAN relaxed the cells to zero pressure, though a cube keeps a shear stress of about 1 GPa, and aged them: it put a vacancy (neutral, and +2) or a proton at each O, or a hydride beside each metal atom, relaxed, undid that and relaxed again, and kept any form that was over 0.04 eV lower with no O–O or metal–metal bond. A wider search can still find lower ones. A sputtered or ALD film isn't made so, and its structure may differ.", "known_errors": "At 30 sites of ten such defects in three compositions, r²SCAN's search was repeated with up to twice the starts and other random shakes. Of their 55 forms, 51 kept their energy within 0.05 eV. The other four differed by 0.3 to 0.5 eV (20 to 35% of r²SCAN's mean gap), two each way, so a search can miss a lower form. In cells four times as large, relaxed again in r²SCAN at the lower cutoff and with no new search, 55 formation energies moved by 0.13 eV, and 39 levels by 0.12 (root mean squares; both about 9% of that gap). Those of charged added O, of two holes and of two trapped electrons moved by up to 0.5. One lone hole spread further there. At the same structures, 16 r²SCAN levels differed in VASP by 0.04 eV, and 47 formation energies by 0.08 (root mean squares; 3 and 6% of that gap). From each method's conduction edge, 27 two-electron levels of added O, and of N, F or Cl in an O's place, lay on average 0.60 eV higher in r²SCAN than in the RPA with G₀W₀'s edge, and 0.42 higher in HSE06 (20 and 14% of G₀W₀'s gap). DD-PBE0's and HISS's differed from the RPA's by 2 and 4% of it (root mean squares).", "lab_check": "No energy or level of this defect in an amorphous film was compared with a measurement, so those and their trends with composition are unchecked. We found no sound measured energy of a peroxide of In, Ga or Zn. In crystals, the enthalpies of making Li₂O₂, SrO₂ and BaO₂ from their metals' oxides and O₂ were compared with measured ones, at 298 K and with r²SCAN's harmonic modes. HSE06's were too high by 0.29 eV for each added O (a root mean square; 49% of their size), which misses our bar of 0.2 eV, DD-PBE0's by 49%, HISS's by 41% and r²SCAN's by 27%. HSE06's changes between metals were off by 17% of the measured changes, within our bar of 50%. In crystalline β-Ga₂O₃ a spin resonance is put down to a hole that traps itself on one O, though that is disputed. r²SCAN's search found none there, which is a miss. HSE06's direct relaxation was added after that, and so doesn't count, but traps one, with its level 0.14 eV (3% of the gap) over the valence edge. HSE06's gap of amorphous InGaZnO₄ is 21% under measured ones, and DD-PBE0's and HISS's are 8 to 9% over.", "cell": {"atoms": "In24 Ga24 Zn24 O96", "side_Å": 12.85, "film's_density_g/cm³": 5.88}, "site": "cell 3, site 119, an O that was chosen for having the largest share of its cell's highest filled level in r²SCAN", "that_O_in_the_perfect_film": {"its_metals_(and_how_many_O_each_has)": "Ga at 1.86 Å (5 O), Zn at 1.88 Å (5 O), In at 2.10 Å (6 O), Zn at 2.15 Å (5 O)", "Bader_charge_e": -1.31, "electron's_potential_energy_over_the_mean_at_O_eV": 0.71, "atoms_within_3.5_Å_of_it_xyz": "O 0.00 0.00 0.00; Ga -0.20 0.00 1.85; Zn 0.96 -0.41 -1.57; In -0.75 1.89 -0.50; Zn -1.82 -1.14 -0.16; O -0.50 1.87 1.74; O 1.54 -0.94 1.95; O -0.33 0.95 -2.50; O -1.58 -1.31 1.79; O -1.04 -1.84 -1.77; O -2.63 0.71 -0.50; O 2.67 0.65 -0.96; O 1.02 3.13 -0.66; In 3.29 -0.53 0.91"}, "cell's_gap_eV": {"r²SCAN": 1.47, "HSE06": 2.58, "DD-PBE0": 3.52, "HISS": 3.5, "HSE06, relaxed": 2.67}, "calculated_static_permittivity_in_the_correction": 12.8, "charges": [{"charge": "+2", "starting_structures": "44, of which 2 shared their charge with a band, or had no bond to hold it", "it_is": "a peroxide ion", "bonds": ["O–O at 1.481 Å"], "its_anions": [{"atom": "O", "its_metals_(and_how_many_O_each_has)": "In at 2.16 Å (6 O), Zn at 2.29 Å (5 O), In at 2.42 Å (6 O)", "Bader_charge_e": -0.69}, {"atom": "O", "its_metals_(and_how_many_O_each_has)": "Ga at 2.03 Å (5 O), Zn at 2.06 Å (5 O)", "Bader_charge_e": -0.71}], "from_the_chosen_site_Å": 1.61, "film's_change": {"furthest_move": "Ga by 0.96 Å", "move_over_0.5_Å": "1 Ga, 1 Zn and 2 O", "bonds_broken": "1 In–O, 1 Ga–O and 2 Zn–O", "bonds_made": "1 Ga–O and 2 Zn–O"}, "atoms_within_3.5_Å_xyz": "O 0.49 -0.29 0.48; O -0.49 0.29 -0.48; Ga -2.06 0.93 0.65; Zn -0.05 0.11 -2.49; In 2.47 0.14 -0.26; Zn 0.36 0.12 2.73; In 0.41 -2.70 0.72; O -1.50 0.70 2.41; O 1.70 1.26 -2.05; O -2.76 -0.86 0.72; O -1.52 2.73 0.49; O 2.20 -2.17 -0.74; O 1.28 -1.79 2.49; Zn -2.97 -0.91 -1.24; O -1.08 -3.10 -0.67; O 2.25 2.53 0.44; O -3.07 1.16 -1.05", "its_own_atoms'_wavenumbers_cm⁻¹": [855, 496, 408, 310, 254, 222], "formation_energy_eV": {"r²SCAN": 2.6, "HSE06": 3.07, "DD-PBE0": 3.93, "HISS": 4.2, "HSE06, relaxed": 3.11}, "of_which_the_images'_correction_in_r²SCAN_eV": 0.41}, {"charge": "+1", "starting_structures": "11", "atoms_with_at_least_0.1_of_the_hole's_spin": [{"atom": "O", "its_metals_(and_how_many_O_each_has)": "Ga at 1.89 Å (5 O), Zn at 1.91 Å (5 O), Zn at 2.10 Å (5 O)", "Bader_charge_e": -1.11, "spin": 0.33}, {"atom": "O", "its_metals_(and_how_many_O_each_has)": "Ga at 1.92 Å (5 O), Zn at 1.92 Å (5 O), Zn at 2.09 Å (5 O), In at 2.18 Å (6 O)", "Bader_charge_e": -1.14, "spin": 0.29, "from_the_first_Å": 2.52}, {"atom": "Zn", "Bader_charge_e": 1.39, "spin": 0.1, "from_the_first_Å": 1.91}], "from_the_chosen_site_Å": 2.67, "film's_change": {"furthest_move": "Ga by 0.34 Å", "bonds_broken": "1 Ga–O"}, "atoms_within_3.5_Å_xyz": "O 0.00 0.00 0.00; Ga 1.46 1.17 0.28; Zn -0.18 0.02 -1.90; Zn -0.11 -2.10 -0.10; O 1.60 1.08 -1.63; Ga 0.51 -0.65 2.55; O -1.62 -1.64 -1.50; O 1.37 0.97 2.19; O 1.09 -2.07 1.53; O -1.30 -0.42 2.52; O -0.94 1.92 -2.19; O 1.57 -2.46 -1.16; O 3.21 0.32 0.31; O 1.24 3.02 0.11; O -1.77 2.70 1.05; In -2.52 2.14 -0.79; O -3.44 0.31 -0.04", "formation_energy_eV": {"r²SCAN": 1.5, "HSE06": 2.15, "DD-PBE0": 2.61, "HISS": 2.81, "HSE06, relaxed": 2.07}, "of_which_the_images'_correction_in_r²SCAN_eV": 0.12, "the_hole_as_it_relaxed_in_HSE06_directly,_with_that_method's_lengths_and_spins": {"atoms_with_at_least_0.1_of_the_hole's_spin": [{"atom": "O", "its_metals_(and_how_many_O_each_has)": "Ga at 1.92 Å (5 O), Zn at 1.96 Å (5 O), Zn at 2.18 Å (5 O)", "spin": 0.6}, {"atom": "O", "its_metals_(and_how_many_O_each_has)": "Ga at 1.88 Å (5 O), Zn at 1.93 Å (5 O), In at 2.16 Å (6 O), Zn at 2.18 Å (5 O)", "spin": 0.27, "from_the_first_Å": 2.38}], "from_the_chosen_site_Å": 2.57, "from_the_other_charges'_forms_Å": {"+2": 2.7}, "film's_change": {"furthest_move": "Ga by 0.31 Å", "bonds_broken": "1 Ga–O"}, "formation_energy_eV": {"HSE06, relaxed": 2.07}}}], "between_the_charges'_forms_in_r²SCAN_Å": {"+2 and +1": 2.8}, "levels_from_the_conduction_edge_eV": {"(+2/0)": {"r²SCAN": -1.3, "HSE06": -1.54, "DD-PBE0": -1.96, "HISS": -2.1, "HSE06, relaxed": -1.56}, "(+2/+1)": {"r²SCAN": -1.11, "HSE06": -0.93, "DD-PBE0": -1.32, "HISS": -1.39, "HSE06, relaxed": -1.04}, "(+1/0)": {"r²SCAN": -1.5, "HSE06": -2.15, "DD-PBE0": -2.61, "HISS": -2.81, "HSE06, relaxed": -2.07}}, "those_levels_over_the_valence_edge_eV": {"(+2/0)": {"r²SCAN": 0.17, "HSE06": 1.05, "DD-PBE0": 1.56, "HISS": 1.4, "HSE06, relaxed": 1.11}, "(+2/+1)": {"r²SCAN": 0.37, "HSE06": 1.66, "DD-PBE0": 2.2, "HISS": 2.11, "HSE06, relaxed": 1.62}, "(+1/0)": {"r²SCAN": -0.02, "HSE06": 0.44, "DD-PBE0": 0.92, "HISS": 0.69, "HSE06, relaxed": 0.6}}, "correlation_energy_U,_the_second_electron's_level_less_the_first's_eV": {"r²SCAN": -0.39, "HSE06": -1.22, "DD-PBE0": -1.29, "HISS": -1.42, "HSE06, relaxed": -1.02}, "notes": ["In r²SCAN the level (+1/0) is under the valence edge, so that charge's holes would rather be in the band."], "note_on_the_runs": "A run of rough relaxations has up to four, with the time of all and the steps of the longest.", "run_times": ["rough r²SCAN relaxations of a search, in our DFT code, 31 runs (168 atoms): 131 to 2,428 s each on 4 vCPUs (AMD EPYC, Intel Xeon).", "relaxations with a learned potential, and not DFT (168 atoms): 10 s on one shared H100.", "r²SCAN relaxation and single point, in our DFT code, 3 runs (168 atoms): 168 to 663 s each on 8 vCPUs (AMD EPYC, Intel Xeon).", "single points in HSE06, DD-PBE0, HISS, with the search for lower states, in our DFT code, 2 runs (168 atoms): 39 to 161 s each on one H100.", "HSE06 relaxation and single point, in our DFT code, 3 runs (168 atoms): 36 to 66 s each on one H100.", "r²SCAN force constants by finite differences, in our DFT code, 2 runs (168 atoms): 445 to 1,177 s each on 8 vCPUs (Intel Xeon).", "rough r²SCAN relaxations of a search, in our DFT code (168 atoms): 49 s on 8 vCPUs (AMD EPYC).", "single points in HSE06, DD-PBE0, HISS, with the search for lower states, in our DFT code (168 atoms): 37 s on one H200.", "HSE06 relaxation and single point, in our DFT code (168 atoms): 23 s on one H200.", "single points in r²SCAN, HSE06, DD-PBE0, HISS, with the search for lower states, in our DFT code (168 atoms): 117 s on one H200.", "single points in HSE06, with the search for lower states, in our DFT code (168 atoms): 40 s on one H200."]}